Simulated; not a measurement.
{"formula": "Ba2SiO4", "space_group": "P2_1/m", "property": "lattice thermal conductivity", "of": {"temperature_K": 600}, "method": {"name": "the phonons' Boltzmann equation with three-phonon, four-phonon and isotope scattering, and wave-like tunnelling between branches, on forces from r²SCAN", "program": "The DFT code, phono3py 4.13 and FourPhonon 1.3, with our own scripts for the force constants", "known_error": "In our tests near 300 K, some in PBEsol, crystals that were too anharmonic for this method or had imaginary modes came out at 0.3 to 4 times the measured value."}, "notes": ["The crystal is taken as perfectly ordered, and any mixing of its elements on one kind of site, as in a solid solution, would usually lower the conductivity, and greatly if their masses differ widely.", "An element's sites are numbered in the order in which the structure lists them.", "Wavevectors q are in the reciprocal axes of the conventional cell.", "The remaining notes are on the crystal's structure and ground state.", "The gap in r²SCAN is typically 20 to 30% too narrow, by our tests."], "caution": "Some of these results are doubtful; see the notes after them.", "structure": {"cell": {"a": 5.804, "b": 5.738, "c": 7.736, "beta": 105.3}, "sites": [["Ba", "2e", 0.2107, 0.25, 0.0234], ["Ba", "2e", 0.2763, 0.25, 0.5464], ["Si", "2e", 0.7784, 0.25, 0.2194], ["O", "2e", 0.5723, 0.25, 0.3294], ["O", "2e", 0.6633, 0.25, 1.002], ["O", "4f", 0.0479, 0.522, 0.7272]], "relaxed_in": "r²SCAN", "starting_structure": "a calculated one from the Open Quantum Materials Database"}, "values": {"conductivity_W_per_m_K": null}, "ground_state": {"method": "r²SCAN", "program": "dft", "energy_above_hull_meV_per_atom": 74, "magnetic_order": "none"}, "notes_on_the_results": {"notes": ["The conductivity isn't settled, since at 600 K the calculated widths of its phonons are on average 12.4% of their frequencies, and we trust this perturbation theory only up to 8%. Without four-phonon scattering, whose calculated rates are unsure once they are so high, the mean width would be 7.2%. The fitted force constants give no imaginary phonon.", "The solution itself came to 0.81 W/(m K), as a mean over directions. That and the figures below may be far off, and count as no values. In our tests, crystals that were too anharmonic mostly came out at 0.4 to 0.9 times their measured conductivities, but CuI at 4 times. The force constants were fitted to the forces in 100 randomly displaced supercells, with Born charges found by perturbation theory with r²SCAN.", "By direction, the solution came to 0.82 W/(m K) along a, 0.75 along b and 0.92 along c, and its principal values are 0.72, 0.75 and 0.96. The lowest lies 25° from the normal to b and c.", "The heat capacity is 2.13 MJ/(m³ K). In displacements as large as classical thermal motion's, the cubic forces are 22% of the harmonic ones. The strongest bonds set that figure, which says little of a loosely held atom. Over all the modes, most of which carry little heat, the phonons' widths are on average 12.4% of their frequencies, and would be 7.2% without four-phonon scattering. Four-phonon collisions make 30% of the scattering of those that carry the heat.", "Half of the heat is carried by phonons below 40 cm⁻¹, and nine tenths below 367, in a spectrum that reaches 953 and whose widest gap runs from 542 to 804. Half is carried by free paths of over 3.1 nm, in modes that hold 1.2% of the heat capacity. Half is carried by phonons that are faster than 1.9 km/s, and half by those that live longer than 1.6 ps. These medians follow whichever modes still carry the heat, so more scattering can raise them.", "By frequency, in steps of 100 cm⁻¹ from zero, the shares of the heat are 75, 8, 5, 3, 3 and 3%, with 2% above 600. By branch, counted from the lowest at each wavevector, the first 6 carry 23, 20, 18, 5, 5 and 2%, and the other 36 together 28%.", "These are the 8 modes with the largest shares of the heat on this mesh of 567 wavevectors, each with its number of equivalent wavevectors, its frequency, speed and lifetime, and their joint share: branch 3 at q = (0, 0, 1/7), ×2, 26 cm⁻¹, 4.5 km/s, 12 ps, 5.5%; branch 1 at q = (1/9, 0, −1/7), ×2, 16 cm⁻¹, 1.9 km/s, 30 ps, 2.6%; branch 3 at q = (1/9, 0, 0), ×2, 25 cm⁻¹, 4.4 km/s, 5.9 ps, 2.6%; branch 3 at q = (1/9, 0, −1/7), ×2, 40 cm⁻¹, 4.8 km/s, 4.3 ps, 2.3%; branch 2 at q = (0, 1/9, 0), ×2, 14 cm⁻¹, 2.2 km/s, 15 ps, 1.7%; branch 3 at q = (0, 1/9, 0), ×2, 27 cm⁻¹, 3.9 km/s, 3.9 ps, 1.4%; branch 1 at q = (1/9, 0, 0), ×2, 10 cm⁻¹, 1.6 km/s, 22 ps, 1.4%; branch 3 at q = (0, 1/9, 1/7), ×4, 36 cm⁻¹, 3.9 km/s, 2.2 ps, 1.3%. The modes nearest Γ also stand for the longer waves that the mesh misses, so their shares, and those of the lowest frequencies, depend on the mesh. The four-phonon rates are sampled at random, so the lifetime and share of a mode that is scattered mostly that way can be far off.", "It would be 34% higher without four-phonon scattering, the same with one isotope of each element, and the same by relaxation times, which treat every collision as resisting the flow. Tunnelling between modes gives 42% of it, or 0.34 W/(m K), which is left out of the shares of the heat above. Our own correction for the longest sound waves, which phono3py's mesh samples poorly, gives 8% of the conductivity. In grains of 100 nm, whose walls scatter every phonon, it is 0.76 W/(m K), or 94% as much. That includes 0.34 W/(m K) of tunnelling, which was calculated again with the walls' scattering added to the modes' widths. Of the heat in those grains, tunnelling aside, half is carried below 47 cm⁻¹ and nine tenths below 384, and the lowest three branches carry 57%. With tunnelling, the conductivity within such a grain is 0.76 W/(m K) along a, 0.73 along b and 0.84 along c. Tunnelling isn't calculated again for the mean values without four-phonon scattering and with one isotope of each element, but is held at 0.34 W/(m K).", "By the fitted force constants, the lowest optical mode at Γ is 49 cm⁻¹, moving the atoms mostly along b, with 88% of its kinetic energy on Ba (45% on Ba1 and 44% on Ba2) and 12% on O; and the lowest mode of the waves that double the cell, at q = (0, 1/2, 1/2), is 32 cm⁻¹, with 78% of its kinetic energy on Ba (40% on Ba1 and 38% on Ba2) and 15% on O. Under 40 cm⁻¹ the fit can be off by tens of cm⁻¹, and can hide a weak instability. A mode can be low because its atoms are heavy, so these shares needn't show which atom is held most loosely.", "At 600 K its phonons are strongly damped. Heat then also shifts their frequencies, which is left out, and can change the value by a third or more.", "A separate calculation of its harmonic spectrum, by frozen waves, found no imaginary mode at its own wavevectors.", "The remaining notes are on the crystal's structure and ground state.", "The crystal lies 74 meV per atom above another structure of this formula, one from the Materials Project in space group Pnma."]}, "run_times": {"this_property": ["Drawing of randomly displaced supercells: 2 s on 4 vCPUs (AMD EPYC).", "r²SCAN single point, 68 runs: from 8 s (42 atoms, 12 k-points) to 16 s (70 atoms, 9 k-points) on 16 vCPUs, summing to 13 min.", "r²SCAN single point, 36 runs: from 12 s (42 atoms, 6 k-points) to 21 s (70 atoms, 2 k-points) on 4 vCPUs (AMD EPYC), summing to 10 min.", "r²SCAN DFPT permittivity and Born charges with their ground state (14 atoms, 36 k-points, further k-points of its own for the field's response): 17 s on 16 vCPUs (AMD EPYC).", "phono3py and FourPhonon, phonon Boltzmann transport with three-phonon scattering and randomly sampled four-phonon processes, after a fit of force constants to given forces (14 atoms, 567 three-phonon q-points): 6.0 min on 16 vCPUs (Intel Xeon).", "Together these used 5.7 vCPU-hours."]}}